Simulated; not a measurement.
{"formula": "Sr3Si0.875Ge0.125O", "space_group": "Pnma", "property": "random alloy", "of": {"alloy": "Sr3Si1-xGexO", "x": 0.125}, "method": {"name": "r²SCAN+rVV10 on a special quasirandom cell of 120 atoms, at 0 K and without the entropy of mixing; the gap is HSE06's without spin–orbit coupling, self-consistent on one k-point, plus what a dense mesh adds in the end members, and with degenerate band edges averaged", "program": "The DFT code, and icet 4.0 for the arrangement", "known_error": "In our tests on 27 semiconductors to which it gave under 1 eV, HSE06 missed the measured gap by 0.2 eV on average."}, "notes": ["In our tests two codes' mixing energies differed by up to 1.3 meV per atom, which here would be 0.06 eV in the interaction parameter.", "The cell holds only 3 Ge atoms, so it is a rough stand-in for a random alloy, above all for the bowing."], "structure": {"cell": {"a": 7.1, "b": 10.051, "c": 7.104}, "sites": [["Sr", "4c", 0.0066, 0.25, 0.0556], ["Sr", "8d", 0.224, 0.0287, 0.7238], [{"Si": 0.875, "Ge": 0.125}, "4c", 0.4817, 0.25, -0.0043], ["O", "4a", 0, 0, 0]], "relaxed_in": "r²SCAN+rVV10", "starting_structure": "one between the relaxed Sr3SiO and Sr3GeO, both begun in the structure of Sr3SiO, which is a measured one from the Crystallography Open Database"}, "values": {"band_gap_eV": 0.69, "band_gap_with_spin_orbit_eV": 0.67, "gap_type": "direct", "valence_top_at": "Γ", "conduction_bottom_at": "Γ", "bowing_at_this_x_eV": 0.1, "bowing_with_spin_orbit_eV": 0.21, "end_members_gaps_in_this_structure_eV": {"Sr3SiO": 0.7, "Sr3GeO": 0.73}, "mixing_energy_meV_per_atom": 0.0, "interaction_parameter_eV_per_shared_site": 0.0, "formation_energy_eV_per_atom": -1.542, "density_g_per_cm3": 4.09, "volume_Å3_per_atom": 25.35, "volume_above_vegards_law_percent": 0.0}, "ground_state": {"method": "r²SCAN+rVV10", "program": "dft", "energy_above_hull_meV_per_atom": 0}, "notes_on_the_results": {"notes": ["The gap with spin–orbit coupling is HSE06's, less the 0.02 eV that the coupling takes from r²SCAN+rVV10's gap in this cell.", "The structure is the supercell's average, in Sr3SiO's symmetry, and the atoms lie up to 0.01 Å from its sites. A learned potential took the relaxation's first steps, and DFT finished it.", "The formation energy is relative to fcc Sr (ferromagnetic in r²SCAN+rVV10, unlike the real metal; the moments lower that metal by about 8 meV per Sr atom), diamond Ge, diamond Si and O₂ molecules."]}, "run_times": {"this_property": ["r²SCAN+rVV10 single point (20 atoms, 24 k-points, spin-polarised): 26 s on 4 vCPUs (AMD EPYC).", "r²SCAN+rVV10 single point (20 atoms, 72 k-points): 9 s on 16 vCPUs (AMD EPYC).", "r²SCAN+rVV10 relaxation (20 atoms, 36 k-points, 5 steps): 12 s on 16 vCPUs (AMD EPYC).", "r²SCAN+rVV10 single point with band energies, 2 runs (20 atoms, 54 k-points): 6 s (bands at 5 k-points) and 16 s (bands at 74 k-points) on 16 vCPUs (AMD EPYC).", "The learned potential PET-MAD, first guess at the structure, which DFT may not use (20 atoms): 14 s on 4 vCPUs (AMD EPYC).", "r²SCAN+rVV10 single point, 3 runs (20 atoms): from 33 s (48 k-points) to 52 s (24 k-points, spin-polarised) on 4 vCPUs (Intel Xeon), summing to 2.0 min.", "r²SCAN+rVV10 single point (20 atoms, 72 k-points): 11 s on 16 vCPUs (Intel Xeon).", "r²SCAN+rVV10 relaxation, 2 runs: 16 s (20 atoms, 36 k-points, 5 steps) and 4.1 min (120 atoms, 2×2×2 k-mesh, 4 steps) on 16 vCPUs (Intel Xeon).", "r²SCAN+rVV10 single point with band energies, 3 runs: from 6 s (20 atoms, 54 k-points, bands at 5 k-points) to 62 s (120 atoms, 1 k-point, bands at 1 k-point) on 16 vCPUs, summing to 93 s.", "r²SCAN+rVV10 single point with band energies, 2 runs (20 atoms, 6 k-points, bands at 1 k-point): 12 to 16 s each on 4 vCPUs (Intel Xeon).", "The learned potential PET-MAD, relaxations of the shaken end members, with the choice of their supercell (120 atoms): 42 s on 4 vCPUs (Intel Xeon).", "HSE06 single point with band energies, 2 runs (20 atoms, 32 k-points, bands at 1 k-point): 41 to 52 s each on 32 vCPUs (Intel Xeon).", "HSE06 single point with band energies, 2 runs (20 atoms, 6 k-points, bands at 1 k-point): 42 to 66 s each on 16 vCPUs (Intel Xeon).", "icet and the learned potential PET-MAD, search for a special quasirandom structure, and its relaxation to start DFT from (120 atoms): 53 s on 4 vCPUs (AMD EPYC).", "r²SCAN+rVV10+SOC single point with band energies, 3 runs (bands at 1 k-point): from 12 s (20 atoms, 6 k-points) to 3.5 min (120 atoms, 1 k-point) on 16 vCPUs (Intel Xeon), summing to 3.9 min.", "HSE06 single point with unfolded bands (120 atoms, 1 k-point, bands at 1 k-point): 28 min on 32 vCPUs (Intel Xeon).", "Together these used 20 vCPU-hours.", "Its runs, timed or not, include those on its pure end members."]}}